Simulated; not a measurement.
{"formula": "Cu3BSe4", "space_group": "I-42m", "property": "plasma frequency and Fermi velocity", "method": {"name": "r²SCAN", "program": "The DFT code and BoltzTraP2 26.3.1", "known_error": "In our tests on 28 metals, its plasma frequencies missed the measured ones by 13% in the median and were mostly too high, most of all in the magnets Fe and FeSn, at 1.7 and 2.6 times the measured."}, "notes": ["BoltzTraP2 interpolated the bands from 153 irreducible k-points. The sums over the Fermi surface are at 300 K, without spin–orbit coupling. The plasma frequency is Drude's, unscreened. All electrons are taken to have one mean free path λ, which isn't calculated. Correlations that make electrons heavier are left out."], "structure": {"cell": {"a": 5.294, "c": 10.583}, "sites": [["Cu", "2a", 0, 0, 0], ["Cu", "4d", 0, 0.5, 0.25], ["B", "2b", 0, 0, 0.5], ["Se", "8i", 0.2248, 0.2248, 0.3859]], "relaxed_in": "r²SCAN", "starting_structure": "a calculated one from the Alexandria database"}, "values": {"plasma_frequency_eV": 3.07, "rms_fermi_velocity_1e5_m_per_s": 3.41, "resistivity_times_mean_free_path_1e-16_ohm_m2": 19.9, "lowest_plasma_frequency_eV": 2.94, "highest_plasma_frequency_eV": 3.32, "resistivity_times_mean_free_path_along_best_axis_1e-16_ohm_m2": 18.2, "resistivity_times_mean_free_path_along_worst_axis_1e-16_ohm_m2": 20.8}, "ground_state": {"method": "r²SCAN", "program": "dft", "energy_above_hull_meV_per_atom": 0, "magnetic_order": "none"}, "notes_on_the_results": {"notes": ["The plasma frequency is 2.94 eV in the ab plane and 3.32 along c, with a root mean square of 3.07. On their own k-mesh, these sums have 0.58 states per eV and atom at the Fermi level.", "The resistivity times λ is 20.8 × 10⁻¹⁶ Ω m² in the ab plane and 18.2 along c, with a harmonic mean of 19.9."]}, "run_times": {"this_property": ["r²SCAN single point with band energies, 2 runs (8 atoms, 288 k-points): 22 s (bands at 66 k-points) and 29 s (bands at 153 k-points) on 4 vCPUs (AMD EPYC).", "r²SCAN single point with band energies (8 atoms, 288 k-points, bands at 320 k-points): 19 s on 16 vCPUs (AMD EPYC).", "BoltzTraP2, band interpolation and Boltzmann transport, 2 runs (8 atoms, 3 bands): 3 s (153 irreducible k-points) and 4 s (66 irreducible k-points) on 4 vCPUs.", "Together these used 8.9 vCPU-minutes."]}}